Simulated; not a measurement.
{"material": "Hf0.5Zr0.5O2 with Ce on 25% of the cation sites, stress-free", "wanted": "its permittivity, stiffness and piezoelectric constants", "series": ["Hf0.5Zr0.5O2 with n Ce on cation sites, in a cell of 32 formula units, stress-free: the number n changes", "Fluorite oxides with 8 Ce on cation sites, in a cell of 32 formula units, stress-free: the host changes", "Hf0.5Zr0.5O2 with 8 X on cation sites, in a cell of 32 formula units, stress-free: the element X changes"], "method": "Plane-wave PAW DFT in our DFT code, at 0 K, in a neutral periodic cell of 32 formula units, Hf12Zr12Ce8O64, with a smooth cutoff centred at 570 eV (510 in HSE06). Structures were searched with the learned potential PET-MAD, and relaxed on the forces of r²SCAN+rVV10. The cations are in one fixed quasi-random arrangement. The search for the tetragonal phase leans against forms in which Hf and Zr lose their eighth bond, so such a form can lie lower. The cell's edges are relaxed and its angles held, but for the monoclinic one. Values in r²SCAN, PBEsol, LDA and HSE06 are each relaxed again in that functional, on its own lattice. Gaps are between the last filled and the first empty level on four k-points that include Γ, after a search for lower electronic states. Optical permittivities and Born charges are by perturbation theory, on k-points that our DFT code refines. The ions' harmonic response, the stiffness and the Berry phases are by finite differences on the k-point (¼, ¼, ¼), and in HSE06 on those four points.", "definitions": "Permittivities are relative and at fixed strain, stiffnesses are at fixed field, and piezoelectric constants are the proper ones. All are those of one domain, with no part from moving walls, hopping defects or a change of phase. Axes 1, 2 and 3 are x, y and z, which lie along or near each cell's a, b and c. In the polar phase a is the long axis, and c points along the polarisation as counted from the fluorite structure. The tetragonal phase has a cell like the fluorite's, and its fourfold axis is that of its largest shift, which is usually a. d33f is along c, with the plane across it clamped. A mean is a third of the trace. The effective polar frequency is that at which one vibration with all the Born charges' strength would give the ions' part of the permittivity. The shifts are means along axis 3, for a field or a strain along it, and linearity is tested only there. Coordinations are Hoppe's effective ones.", "known_errors": ["Mean errors of r²SCAN+rVV10 against measurements at room temperature, with marks that were set beforehand: monoclinic and polar fluorites' static permittivity, 17% on 4 values (mark 25%); bulk yttria-stabilised zirconia's static permittivity, 21% on 4 values (mark 20%) and 44% on 1 change with doping, which misses; doped tetragonal and cubic films' static permittivity, 41% on 6 values (mark 25%), which misses; yttria-stabilised zirconia's optical permittivity, 9% on 1 value (mark 10%).", "For HfO2 and its alloys alone, the sizes were off by these amounts: static permittivity −31 to +145% (8 values).", "For ZrO2 and its alloys alone, the sizes were off by these amounts: static permittivity −11 to +27% (6 values); optical permittivity +9% (1 value).", "Laboratories differ by up to about half on these permittivities. Stiffnesses, piezoelectric constants, strained films and uncompensated vacancies weren't checked against measurements.", "Against denser k-meshes, in one or two doped cells, the semilocal permittivities, stiffnesses and e33 moved by 0.2% at most, and the shears' e by under 2%, but the one k-point splits tetragonal HfO2's two equal principal values by up to 6%.", "In 16 polar cells VASP, along our DFT code's patterns of shifts, differed on average by 2.9% in the ions' part of ε33, 3.7% in e33 and 0.6% in C33.", "In 3 doped hafnias, the standard deviation between two or three quasi-random arrangements was 0 to 2% in the monoclinic phase's mean static permittivity, 1 to 5% in the polar one's, 18 to 39% in the tetragonal one's and 7 to 43% in e33.", "In 5 doped zirconias, the standard deviation between two or three quasi-random arrangements was 0 to 1% in the monoclinic phase's mean static permittivity, 1 to 10% in the polar one's, 2 to 7% in the tetragonal one's and 3 to 32% in e33."], "doubts": ["Some of these results are doubtful; see the notes after them."], "phases": {"polar orthorhombic (Pca2₁)": {"mean_static_permittivity": {"r²SCAN+rVV10": 29.5, "r²SCAN": 30.1, "PBEsol": 31.4, "LDA": 31.0, "HSE06": 29.2}, "static_permittivity_11_22_33": {"r²SCAN+rVV10": [24.1, 29.0, 35.4], "r²SCAN": [24.7, 30.2, 35.3], "PBEsol": [25.7, 31.3, 37.1], "LDA": [24.5, 29.7, 38.8], "HSE06": [23.4, 29.1, 35.1]}, "mean_optical_permittivity": {"r²SCAN+rVV10": 5.41, "r²SCAN": 5.4, "PBEsol": 5.97, "LDA": 5.97, "HSE06": 4.81}, "e33_C_per_m2": {"r²SCAN+rVV10": -1.3, "r²SCAN": -1.07, "PBEsol": -0.85, "LDA": -0.63, "HSE06": -0.96}, "e31_C_per_m2": {"r²SCAN+rVV10": -0.71, "r²SCAN": -1.1, "PBEsol": -0.33, "LDA": 0.66, "HSE06": -1.14}, "e32_C_per_m2": {"r²SCAN+rVV10": -1.2, "r²SCAN": -1.2, "PBEsol": -0.84, "LDA": -0.33, "HSE06": -1.2}, "e15_C_per_m2": {"r²SCAN+rVV10": -0.07, "r²SCAN": -0.13, "PBEsol": -0.02, "LDA": 0.14, "HSE06": -0.18}, "e24_C_per_m2": {"r²SCAN+rVV10": 0.71, "r²SCAN": 0.69, "PBEsol": 0.77, "LDA": 0.89, "HSE06": 0.63}, "d33_pm_per_V": {"r²SCAN+rVV10": -2.6, "r²SCAN": -1.5, "PBEsol": -1.8, "LDA": -2.4, "HSE06": -1.1}, "d31_pm_per_V": {"r²SCAN+rVV10": -0.2, "r²SCAN": -2.1, "PBEsol": 0.5, "LDA": 3.6, "HSE06": -2.5}, "d32_pm_per_V": {"r²SCAN+rVV10": -2.0, "r²SCAN": -1.8, "PBEsol": -1.7, "LDA": -1.2, "HSE06": -1.7}, "d15_pm_per_V": {"r²SCAN+rVV10": -0.9, "r²SCAN": -2.0, "PBEsol": -0.2, "LDA": 2.2, "HSE06": -2.8}, "d24_pm_per_V": {"r²SCAN+rVV10": 9.4, "r²SCAN": 9.3, "PBEsol": 11.0, "LDA": 12.5, "HSE06": 8.2}, "d33f_pm_per_V": {"r²SCAN+rVV10": -3.45, "r²SCAN": -2.85, "PBEsol": -2.29, "LDA": -1.62, "HSE06": -2.41}, "C11_C22_C33_GPa": {"r²SCAN+rVV10": [334, 387, 382], "r²SCAN": [313, 382, 380], "PBEsol": [320, 378, 377], "LDA": [346, 403, 405], "HSE06": [307, 400, 398]}, "C23_C13_C12_GPa": {"r²SCAN+rVV10": [147, 125, 146], "r²SCAN": [143, 114, 135], "PBEsol": [146, 124, 140], "LDA": [160, 141, 152], "HSE06": [146, 108, 132]}, "C44_C55_C66_GPa": {"r²SCAN+rVV10": [77, 70, 99], "r²SCAN": [75, 65, 95], "PBEsol": [70, 65, 92], "LDA": [72, 69, 98], "HSE06": [78, 63, 95]}, "Hill_bulk_and_shear_moduli_GPa": {"r²SCAN+rVV10": [215, 93], "r²SCAN": [205, 90], "PBEsol": [210, 87], "LDA": [228, 92], "HSE06": [206, 92]}, "gap_eV": {"r²SCAN+rVV10": 2.22, "r²SCAN": 2.18, "PBEsol": 1.95, "LDA": 2.01, "HSE06": 3.88}, "lattice_constants_A": {"r²SCAN+rVV10": [5.317, 5.156, 5.178], "r²SCAN": [5.336, 5.167, 5.191], "PBEsol": [5.301, 5.149, 5.17], "LDA": [5.247, 5.113, 5.133], "HSE06": [5.325, 5.152, 5.176]}, "what_explains_them_in_r²SCAN+rVV10": {"volume_per_cation_site_A3": 35.49, "density_g_per_cm3": 7.868, "by_element": {"Ce": {"coordination": 6.8, "bond_A": 2.278, "bader_charge_e": 2.41, "mean_born_charge_e": 5.55, "shift_against_O_pm_per_MV_per_cm": 1.68, "shift_against_O_pm_per_percent_of_strain": -1.35}, "Hf": {"coordination": 6.7, "bond_A": 2.139, "bader_charge_e": 2.73, "mean_born_charge_e": 5.37, "shift_against_O_pm_per_MV_per_cm": 1.16, "shift_against_O_pm_per_percent_of_strain": -0.91}, "Zr": {"coordination": 6.7, "bond_A": 2.155, "bader_charge_e": 2.69, "mean_born_charge_e": 5.46, "shift_against_O_pm_per_MV_per_cm": 1.34, "shift_against_O_pm_per_percent_of_strain": -0.9}, "O": {"coordination": 3.3, "bond_A": 2.171, "bader_charge_e": -1.32, "mean_born_charge_e": -2.72}}, "largest_shear_stress_that_the_held_shape_leaves_GPa": 0.8, "anions'_mean_polar_shift_A": 0.228, "effective_polar_frequency_per_cm": 267, "ions'_part_of_the_permittivity_33": {"linear": 30.0, "between fields of ±1 MV/cm": 30.2}, "with_the_ions_clamped": {"e33_C_per_m2": 0.58, "C33_GPa": 415}, "ions'_part_of_e33_C_per_m2": {"linear": -1.89, "between strains of ±0.5%": -1.9}}}, "tetragonal (P4₂/nmc)": {"mean_static_permittivity": {"r²SCAN+rVV10": 50.7, "r²SCAN": 44.9, "PBEsol": 54.5, "LDA": 41.1, "HSE06": 44.9}, "static_permittivity's_principal_values": {"r²SCAN+rVV10": [23.3, 55.1, 73.6], "r²SCAN": [23.5, 51.5, 59.6], "PBEsol": [25.4, 61.0, 77.2], "LDA": [25.7, 44.1, 53.4], "HSE06": [22.9, 51.0, 60.8]}, "mean_optical_permittivity": {"r²SCAN+rVV10": 5.46, "r²SCAN": 5.43, "PBEsol": 6.05, "LDA": 6.07, "HSE06": 4.84}, "Hill_bulk_and_shear_moduli_GPa": {"r²SCAN+rVV10": [119, 46]}, "gap_eV": {"r²SCAN+rVV10": 2.36, "r²SCAN": 2.27, "PBEsol": 2.12, "LDA": 2.21, "HSE06": 3.93}, "lattice_constants_A": {"r²SCAN+rVV10": [5.268, 5.159, 5.167], "r²SCAN": [5.304, 5.179, 5.18], "PBEsol": [5.239, 5.146, 5.155], "LDA": [5.165, 5.106, 5.113], "HSE06": [5.288, 5.162, 5.163]}, "share_of_Hf_and_Zr_with_eight_bonds_of_those_that_vacancies_allow": {"r²SCAN+rVV10": 0.79, "r²SCAN": 0.5, "PBEsol": 0.92, "LDA": 1.0, "HSE06": 0.62}, "what_explains_them_in_r²SCAN+rVV10": {"volume_per_cation_site_A3": 35.11, "density_g_per_cm3": 7.953, "by_element": {"Ce": {"coordination": 7.6, "bond_A": 2.309, "bader_charge_e": 2.41, "mean_born_charge_e": 5.45, "shift_against_O_pm_per_MV_per_cm": 1.52}, "Hf": {"coordination": 6.5, "bond_A": 2.142, "bader_charge_e": 2.73, "mean_born_charge_e": 5.42, "shift_against_O_pm_per_MV_per_cm": 3.17}, "Zr": {"coordination": 6.5, "bond_A": 2.155, "bader_charge_e": 2.69, "mean_born_charge_e": 5.52, "shift_against_O_pm_per_MV_per_cm": 2.86}, "O": {"coordination": 3.4, "bond_A": 2.184, "bader_charge_e": -1.32, "mean_born_charge_e": -2.73}}, "largest_shear_stress_that_the_held_shape_leaves_GPa": 0.4, "anions'_mean_tetragonal_shift_along_a_b_c_A": [0.24, 0.03, 0.04], "effective_polar_frequency_per_cm": 195, "ions'_part_of_the_permittivity_33": {"linear": 60.8, "between fields of ±1 MV/cm": 62.2}}}, "monoclinic (P2₁/c)": {"not_found": "It distorted past our own limits for counting it as that phase. It ended 0.27 Å rms from the pure monoclinic phase, with 4 atoms over 0.7 Å from its sites, and 42% of the way to the tetragonal phase."}}, "changes": {"from": "Hf0.5Zr0.5O2, stress-free", "the polar phase's mean static permittivity": {"r²SCAN+rVV10": 6.6, "r²SCAN": 6.5, "PBEsol": 7.2, "LDA": 8.3, "HSE06": 6.5, "methods_agree_on_the_sign": "yes"}, "the polar phase's e33, in C/m²": {"r²SCAN+rVV10": 0.22, "r²SCAN": 0.3, "PBEsol": 0.59, "LDA": 0.98, "HSE06": 0.39, "methods_agree_on_the_sign": "yes"}, "the polar phase's d33 with its plane clamped, in pm/V": {"r²SCAN+rVV10": 0.43, "r²SCAN": 0.63, "PBEsol": 1.53, "LDA": 2.54, "HSE06": 0.91, "methods_agree_on_the_sign": "yes"}, "the tetragonal phase's mean static permittivity": {"r²SCAN+rVV10": -9.5, "r²SCAN": -32.4, "PBEsol": -8.9, "LDA": -5.1, "HSE06": -18.0, "methods_agree_on_the_sign": "yes"}}, "r²SCAN+rVV10_structure_of_the_polar_phase": {"cell_A": [[10.634, 0.0, 0.0], [0.0, 10.313, 0.0], [0.0, 0.0, 10.357]], "fractional_positions": {"Ce": "0.9843 0.9972 0.9971; 0.7612 0.5003 0.7430; 0.5124 0.7562 0.7519; 0.4949 0.4952 0.4901; 0.5085 0.2460 0.2427; 0.2570 0.5000 0.7429; 0.2527 0.5045 0.2387; 0.2443 0.2494 0.9917", "Hf": "0.9834 0.9924 0.5035; 0.0162 0.7581 0.2555; 0.9888 0.4891 0.4970; 0.0100 0.2588 0.7445; 0.7407 0.7599 0.5002; 0.7363 0.2509 0.4984; 0.5186 0.7619 0.2514; 0.4932 0.4959 0.0013; 0.5130 0.2571 0.7507; 0.2653 0.9850 0.2603; 0.2347 0.7616 0.0052; 0.2319 0.7658 0.5064", "Zr": "0.0145 0.7570 0.7516; 0.9839 0.4883 0.0049; 0.0135 0.2542 0.2546; 0.7612 0.9937 0.7495; 0.7685 0.9883 0.2555; 0.7377 0.7593 0.0106; 0.7692 0.4892 0.2513; 0.7353 0.2596 0.9951; 0.4846 0.9878 0.0032; 0.4863 0.9918 0.5044; 0.2626 0.9928 0.7499; 0.2349 0.2529 0.4978", "O": "0.8607 0.8558 0.8726; 0.8870 0.8570 0.6247; 0.8686 0.8531 0.3768; 0.8830 0.8495 0.1320; 0.9376 0.5978 0.8347; 0.8433 0.6027 0.5658; 0.9353 0.5888 0.3224; 0.8244 0.5926 0.0789; 0.8687 0.3527 0.8758; 0.8868 0.3551 0.6174; 0.8654 0.3543 0.3759; 0.8846 0.3552 0.1267; 0.9186 0.0979 0.8131; 0.8168 0.0881 0.5695; 0.9323 0.0883 0.3279; 0.8144 0.0974 0.0847; 0.6192 0.9024 0.8821; 0.6384 0.8910 0.6222; 0.6165 0.8847 0.3801; 0.6351 0.8937 0.1320; 0.6811 0.6577 0.8499; 0.6089 0.6410 0.5976; 0.6782 0.6488 0.3372; 0.5746 0.6579 0.0850; 0.6105 0.3863 0.8759; 0.6365 0.3735 0.6232; 0.6282 0.3841 0.3699; 0.6412 0.3949 0.1183; 0.6767 0.1581 0.8184; 0.5668 0.1513 0.5775; 0.6816 0.1432 0.3343; 0.5738 0.1540 0.0601; 0.3586 0.8674 0.8847; 0.3800 0.8700 0.6265; 0.3631 0.8505 0.3794; 0.3877 0.8541 0.1306; 0.4390 0.5860 0.8309; 0.3442 0.6212 0.5807; 0.4288 0.6013 0.3138; 0.3280 0.6003 0.0568; 0.3740 0.3576 0.8703; 0.3816 0.3525 0.6229; 0.3615 0.3560 0.3743; 0.3894 0.3710 0.1179; 0.4178 0.1013 0.8365; 0.3167 0.0948 0.5804; 0.4270 0.0786 0.3373; 0.3340 0.0917 0.1008; 0.1164 0.8872 0.8741; 0.1317 0.8915 0.6274; 0.1137 0.8957 0.3810; 0.1415 0.8837 0.1357; 0.1801 0.6661 0.8377; 0.0885 0.6418 0.5927; 0.1708 0.6641 0.3468; 0.0811 0.6478 0.0931; 0.1069 0.3872 0.8704; 0.1286 0.3823 0.6167; 0.1091 0.3842 0.3750; 0.1239 0.3886 0.1206; 0.1615 0.1452 0.8210; 0.0658 0.1523 0.5740; 0.1830 0.1522 0.3273; 0.0751 0.1533 0.0900"}}, "notes_on_the_results": {"doubts": ["In LDA and HSE06 the polar cell lies 25 to 28% of the way from the pure phase to the tetragonal phase, so its piezoelectric constants can be far from an undistorted one's.", "The methods disagree widely on the polar phase's e33, in C/m²: from -1.3 to -0.63.", "In r²SCAN+rVV10, r²SCAN and HSE06 the tetragonal cell has distorted with the cell's own period, and only 50 to 79% of the Hf and Zr that could have eight bonds keep them. That can halve its permittivity. The other methods are in a less distorted form."]}, "run_times": ["one phase's search with PET-MAD, and its r²SCAN+rVV10 relaxations in our DFT code, 6 runs (96 atoms): 233 to 1,316 s each on 8 vCPUs (AMD EPYC).", "r²SCAN+rVV10 relaxations and responses to fields and strains, for 2 phases, in our DFT code (96 atoms): 3,485 s on 16 vCPUs (AMD EPYC).", "the phases relaxed again in r²SCAN, in our DFT code, with steps from PET-MAD (96 atoms): 185 s on 8 vCPUs (AMD EPYC).", "r²SCAN relaxations and responses to fields and strains, for 2 phases, in our DFT code (96 atoms): 2,005 s on 16 vCPUs (AMD EPYC).", "the phases relaxed again in PBEsol, in our DFT code, with steps from PET-MAD (96 atoms): 141 s on 8 vCPUs (AMD EPYC).", "PBEsol relaxations and responses to fields and strains, for 2 phases, in our DFT code (96 atoms): 1,351 s on 16 vCPUs (AMD EPYC).", "the phases relaxed again in LDA, in our DFT code, with steps from PET-MAD (96 atoms): 175 s on 8 vCPUs (AMD EPYC).", "LDA relaxations and responses to fields and strains, for 2 phases, in our DFT code (96 atoms): 1,116 s on 16 vCPUs (AMD EPYC).", "HSE06 relaxations and responses to fields and strains, for 2 phases, in our DFT code (96 atoms): 407 s on one H200."]}